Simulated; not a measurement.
{"formula": "CdPdF6", "space_group": "R-3", "property": "point defect", "of": {"defect": "Pd on Cd's site"}, "method": {"name": "DD-RSH-CAM supercell at one k-point, with the atoms held where r²SCAN left them after a search in PBEsol, and corrected for its size", "program": "VASP 6.6.1, with our DFT code for the band gap and the permittivities, and pydefect 0.10.1 for the correction"}, "notes": ["Charges from +4 to −2 were calculated, in a supercell of 64 atoms whose images lie 10.2 Å apart. There, at one mean-value k-point, away from Γ, VASP relaxed 21 defect structures with PBEsol, and then, with r²SCAN, the best at each charge that the defect held. A relaxation stops, often at its first step in the second functional, once it is predicted to gain under 4 meV more in the first or 8 meV in the second, and that gain is counted. One that runs out of steps may have up to 50 meV left. The size correction (after Kumagai and Oba) uses a static permittivity of 5.4 to 6.2 by axis.", "VASP then ran DD-RSH-CAM on five of the defect's structures and on the perfect cell, with the atoms held. Those are the states that were stable in r²SCAN or might become so, with any other spin that lay lowest in PBEsol but that neither of the two could hold, and the hybrid hasn't tested any other charge. The valence-band top is the perfect cell's highest level, moved by r²SCAN's step from its k-point to the true top, and the gap of 7.3 eV is DD-RSH-CAM's by our DFT code. DD-RSH-CAM's share of exact exchange falls from 100% at short range to 32% at long range, which is the inverse of the crystal's electronic permittivity, and is half way between at 0.4 Å. Where a band edge is made of d levels whose shell isn't full, DD-RSH-CAM's gap can be far too wide: by 1 to 3 eV in the monoxides from MnO to NiO (Liu et al., 2020, J. Phys.: Condens. Matter 32, 015502). In our tests it is 0.7 eV too wide in TiO₂, whose shell is empty, and in LiCoO₂, whose cobalt has no moment, it is 6.5 eV where HSE06 gives 4.2.", "Where Pd has a partly filled d or f shell, its levels are less sure, since its structures and spins come from semilocal functionals, and a hybrid too can misplace such a shell.", "Each charge's spin was chosen at a k-point that splits degenerate levels, and in PBEsol unless another came close there, so a higher one may be the true one. Only the nearest neighbours are listed, so longer bonds may be left out.", "The remaining notes are on the crystal's structure and ground state.", "In our tests on compounds of Rh, Ir, Pd, Pt or Au with oxygen or a halogen, the gap in r²SCAN was typically 30 to 50% narrower than HSE06's, which may itself be too wide."], "caution": "Some of these results are doubtful; see the notes after them.", "structure": {"cell": {"a": 5.085, "c": 14.476}, "sites": [["Cd", "3a", 0, 0, 0], ["Pd", "3b", 0, 0, 0.5], ["F", "18f", 0.0217, 0.3673, 0.0892]], "relaxed_in": "r²SCAN", "starting_structure": "a calculated one from the Materials Project"}, "values": {"host_band_gap_eV": 7.28, "stable_charges": null, "transition_levels": [{"charges": "+2/+1", "above_valence_band_eV": 1.81, "below_conduction_band_eV": 5.47}, {"charges": "+1/0", "above_valence_band_eV": 3.14, "below_conduction_band_eV": 4.13}, {"charges": "0/-1", "above_valence_band_eV": null, "below_conduction_band_eV": null}]}, "ground_state": {"method": "r²SCAN", "program": "our DFT code", "energy_above_hull_meV_per_atom": 0, "magnetic_order": "none"}, "notes_on_the_results": {"notes": ["The study in r²SCAN has these doubts. At a charge of −1, but for the move of the conduction-band bottom to HSE06's, electrons are bound hardly more deeply than in the perfect crystal, if at all, and may lie on the host. So that charge isn't counted. At a charge of −2, but for the move of the conduction-band bottom to HSE06's, electrons are bound hardly more deeply than in the perfect crystal, if at all, and may lie on the host. So that charge isn't counted. Whether a charge more negative than 0 is stable isn't known, since that turns on an energy that this method can't give. The hybrid ran only on its structures, so a level beside a charge of −1 and −2 isn't settled here either.", "As the Fermi level rises through the gap, the defect's charge seems to go from +2 to +1, then 0, then −1. (+2/+1) lies 1.81 eV above the valence-band top and 5.47 eV below the conduction-band bottom. (+1/0) lies 3.14 eV above the valence-band top and 4.13 eV below the conduction-band bottom. (0/−1) isn't settled, and came out 6.46 eV above the valence-band top and 0.82 eV below the conduction-band bottom.", "Counting from the valence-band top, the study from r²SCAN's energies, in HSE06's gap of 4.1 eV, has (+2/+1) at 0.80 eV; (+1/0) at 1.63 eV; (0/−1) at 3.57 eV; (−1/−2) at 4.07 eV. That puts (+2/+1) 3.28 eV, (+1/0) 2.45 eV, (0/−1) 0.51 eV and (−1/−2) 0.01 eV below HSE06's conduction-band bottom. Not all of that study's levels are settled.", "At a charge of +2, it has 6 F at 1.97 Å, where Cd had 6 F at 2.23 Å. At a charge of +1, with one unpaired electron and 77% of the atoms' spin on one Pd, it has 6 F at 1.99 to 2.14 Å, where Cd had 6 F at 2.23 Å. At a charge of 0, with two unpaired electrons and 83% of the atoms' spin on one Pd, it has 6 F at 2.12 Å, where Cd had 6 F at 2.23 Å. At a charge of −1, with one unpaired electron and 84% of the atoms' spin on two Pd, it has 6 F at 2.10 Å, where Cd had 6 F at 2.23 Å.", "At a charge of −1, DD-RSH-CAM leaves a force of 3.8 eV/Å, net of any in the perfect cell, on an atom, so that state might gain up to some tenths of an eV by relaxing."], "on_the_method": {"known_error": "This sort of defect wasn't checked systematically, but donors' levels deeper than 0.1 eV were 0.4 eV from measured ones on average, and anion vacancies' 0.2 eV."}}, "run_times": {"this_property": ["Our DFT code, r²SCAN DFPT permittivity and Born charges with their ground state (8 atoms, 162 k-points, further k-points of its own for the field's response): 9 s on 16 vCPUs (AMD EPYC).", "Our DFT code, RPA@r²SCAN dielectric matrix at one q-point with its ground state (8 atoms, 4 k-points, 970 empty bands, 150 eV screening cutoff): 15 s on 16 vCPUs (Intel Xeon).", "Our DFT code, DD-RSH-CAM single point (8 atoms, 98 k-points): 29 s on 16 vCPUs (Intel Xeon).", "Our DFT code, DD-RSH-CAM's screened stand-in single point with band energies (8 atoms, 98 k-points, bands at 1 k-point): 37 s on 16 vCPUs (Intel Xeon).", "Our DFT code, r²SCAN single point (8 atoms, 98 k-points): 5 s on 4 vCPUs (Intel Xeon).", "Our DFT code, HSE06 single point with band energies (8 atoms, 98 k-points, bands at 1 k-point): 40 s on 16 vCPUs (Intel Xeon).", "Our DFT code, r²SCAN single point with band energies (8 atoms, 196 k-points, bands at 4 k-points): 10 s on 4 vCPUs (Intel Xeon).", "Our DFT code, r²SCAN DFPT Γ-point phonons, permittivity and Born charges with their ground state (8 atoms, 162 k-points, further k-points of its own for the field's response): 20 s on 16 vCPUs (Intel Xeon).", "pydefect, finite-size charge corrections, 24 runs: 1 to 3 s each on 4 vCPUs, summing to 49 s.", "Its runs, timed or not, include those on the perfect crystal, and the semilocal search for the defect's structures."]}}